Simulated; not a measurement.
{"formula": "PbVF6", "space_group": "P-1", "property": "effective masses", "method": {"name": "r²SCAN+U without spin–orbit coupling or phonons, as the bare bands' conductivity masses, averaged over each edge's carriers at 300 K", "program": "The DFT code and BoltzTraP2 26.3.1"}, "notes": ["A carrier's mass is the harmonic mean over directions.", "The distance to the next band is the least at one k-point, among the states within 0.1 eV of the edge.", "A density-of-states mass is that of one band with both spins which would hold as many carriers.", "Spin–orbit coupling on its heavy atoms can change the masses markedly.", "The moments are held in their order, which a real crystal may have lost at 300 K. Another order, even of nearly the same energy, can halve or double a heavy mass.", "These masses can depend strongly on the U, and with the same U two codes differed by a quarter in one of our tests. Real carriers in such a crystal may hop as small polarons, which are left out.", "Coordinates of k are in the reciprocal axes of the conventional cell.", "The remaining notes are on the crystal's structure and ground state.", "In our tests on five chlorides and bromides, the gap in r²SCAN with a U was up to 1.5 eV too narrow. We have tested no fluoride, whose gap may be several eV too narrow.", "r²SCAN+U can choose the wrong magnetic order, or give one to a crystal that really has none.", "A U can give moments to a compound with one d electron that really has none, as it does the metal SrVO₃, and VO₂, whose ions really pair.", "With a U, an order of the d orbitals can distort a crystal far more than it really does."], "caution": "Some of these results are doubtful; see the notes after them.", "values": {"electron_mass_mₑ": 12, "electron_masses_by_direction_mₑ": {"at 17° from [011]": 8.4, "at 25° from [110]": 11, "at 21° from the normal to the bc plane": 21}, "electron_density_of_states_mass_mₑ": 5.8, "effective_density_of_conduction_states_at_300_K_per_cm3": 3.5e+20, "conduction_bottom_at": "zone-boundary point k = (0.5, −0.5, 0)", "distance_to_the_next_conduction_band_of_its_spin_eV": 0.01, "distance_to_the_conduction_bottom_of_the_other_spin_eV": 0.72, "hole_mass_mₑ": 3.2, "hole_masses_by_direction_mₑ": {"at 7° from [111]": 1.9, "at 9° from a": 2.7, "at 11° from [01−1]": 25}, "hole_density_of_states_mass_mₑ": 3.0, "effective_density_of_valence_states_at_300_K_per_cm3": 1.3e+20, "valence_top_at": "zone-boundary point k = (0.5, 0, 0)", "distance_to_the_next_valence_band_of_its_spin_eV": 1.99, "distance_to_the_valence_top_of_the_other_spin_eV": 1.72}, "structure": {"cell": {"a": 4.86, "b": 5.485, "c": 5.556, "alpha": 94.6, "beta": 109.86, "gamma": 116.07}, "sites": [["Pb", "1a", 0, 0, 0], ["V", "1g", 0, 0.5, 0.5], ["F", "2i", 0.1331, 0.2832, 0.6901], ["F", "2i", 0.2025, 0.4756, 0.281], ["F", "2i", 0.3886, 0.8312, 0.7394]], "relaxed_in": "r²SCAN+U (U = 1 eV on V)", "starting_structure": "a calculated one, made by putting other elements into a structure from the Materials Project or the Crystallography Open Database and relaxing it with the learned potential PET-OMat"}, "ground_state": {"method": "r²SCAN+U", "program": "dft", "energy_above_hull_meV_per_atom": 2, "magnetic_order": "ferromagnetic", "kind_of_order_is_decided_in_this_method": false}, "notes_on_the_results": {"notes": ["The gap of these bands, 1.22 eV, is well under HSE06's, 2.96, but HSE06 can overstate the gaps of such compounds, so either may be the nearer.", "The remaining notes are on the crystal's structure and ground state.", "The crystal's relaxation moved far from the starting structure.", "The crystal's relaxation began in space group R-3 with 8 atoms in the primitive cell, and didn't keep that symmetry.", "The magnetic order is undecided, since the lowest states are too close to rank with confidence.", "The gap depends on the order: in r²SCAN+U and on the same k-points, another state, with opposed spins and no net moment, has a gap that is 0.22 eV wider."], "on_the_method": {"known_error": "We have no test on magnets or on bands as narrow as its electrons' and holes', whose masses depend strongly on the functional and the U, and whose real carriers often hop as small polarons."}}, "run_times": {"this_property": ["r²SCAN+U single point with band energies, 4 runs (8 atoms, 336 k-points, spin-polarised): from 16 s (bands at 302 k-points) to 64 s (bands at 320 k-points) on 16 vCPUs, summing to 3.1 min.", "BoltzTraP2, band interpolation and Boltzmann transport (8 atoms, 3 bands, 515 irreducible k-points): 5 s on 4 vCPUs (AMD EPYC).", "Together these used 50 vCPU-minutes."]}}